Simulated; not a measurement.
{"material": "amorphous Al₀.₉Mg₀.₁O₁.₄₅ on monolayer MoSe₂", "family": "amorphous insulators on monolayer channels", "design": {"channel": "MoSe2", "host": "Al", "guest": "Mg", "share": 0.1, "nitrogen": 0}, "what": "one periodic stack of amorphous Al₀.₉Mg₀.₁O₁.₄₅ and monolayer MoSe₂, with two interfaces", "formula": "Al54Mg6Mo12H8O91Se24", "method": "A stack is periodic, with one perfect trigonal prismatic sheet of 12 formula units between the two faces of a film of the insulator. The film was melted and quenched alone by the learned potential PET-MAD, with every mass set to 25 u, and four hydrogens on each face, which extra anions balance (two H₂O in an oxide). Restraints kept it within 21 Å, the anions apart, and each hydrogen on an anion near its face. That potential, with D3's dispersion, laid the sheet on the film and set the stack's height. Then r²SCAN+rVV10 relaxed its atoms for up to about eight steps at Γ, and r²SCAN at one other k-point lined up the sheet and the film's middle by the potentials at their atoms. The insulator's edges are medians over 6 cells of the glass alone, which PET-MAD quenched and r²SCAN relaxed. They are from PBE0 with 1/ε∞ of exact exchange, in one snapshot of PET-MAD's zero-point and 300 K vibrations. The sheet is cut from the 2H crystal, as r²SCAN+rVV10 relaxes that. Its edges are the free sheet's in HSE06, each moved as spin–orbit coupling moves r²SCAN's. The code is our DFT code, but for the crystal, the spin–orbit shifts and the glass's ε∞, which are VASP's.", "check_against_measurements": {"summary": "This method failed its check, against 20 barriers for holes by photoemission on MoS₂ and WS₂ of one or more layers. A change of insulator was 1.31 eV off (root mean square), where 0.5 was allowed and predicting no change gives 1.28. The values were 1.0 eV off, and the worst, one each of TiO₂ and ZnO, 2.5 eV. Three changes of channel on silica were 0.95 eV off, against 0.57. Six conduction edges by internal photoemission were from 0.4 eV too low to 1.4 eV too high. These figures are from before hydrogen was tethered to the anions in the melt. The channel's gap, which the barrier for electrons subtracts, is unchecked, as are the density, the permittivity and the bonds.", "properties": {}}, "caveats": ["The barriers rest on the dipoles of the film's faces, which the potential and the assumed amount of hydrogen set, and the standard errors leave that out. The potential feels no long-range field, and nothing keeps a film unpolarised. So a stack's barriers are for the film's middle, between faces whose own can differ by 2 eV. An insulator that is grown on a sheet may meet it quite differently, and its screening of the sheet's gap isn't included.", "A stack has a gap if r²SCAN gives it over 0.3 eV at its one k-point. The others are averaged in, and the mean is unsound if they are the majority.", "By our own rule, a cell is partly crystallised if its cations' strongest Bragg peak is over half a perfect crystal's. Glassy ones have 0.15 to 0.4 of it, and some lie between.", "The hybrid's gaps of these glasses can miss those of real films by about 2 eV either way. Silica's is 9.9 eV against a measured 8.9 (Afanas'ev and Stesmans, 2000).", "The quick quench leaves defects in some films, such as molecules of water, or silicon with under four anions."], "this_stack": {"electron_barrier_ev": 2.265, "hole_barrier_ev": 3.019, "r2scan_gap_at_one_k_point_ev": 2.001}, "mean_of_all_stacks": {"electron_barrier_ev": 1.892, "hole_barrier_ev": 3.392, "percent_with_a_gap": 100.0}, "partly_crystallised": false, "strongest_bragg_peak_of_the_cations": 0.161, "closest_pair_across_without_hydrogen": {"atoms": "Se–O", "angstrom": 2.99}, "hydrogens_on_no_anion": 0, "oxygens_with_two_or_more_hydrogens": 0, "quench_ps": 13.8, "structure_from_learned_potential": {"lattice_angstrom": [[11.46, 0.0, 0.0], [-5.73, 9.924, 0.0], [0.0, 0.0, 25.947]], "sites_fractional": [["Mo", 0.1778, 0.6771, 0.0597], ["Se", 0.8452, 0.3446, 0.9953], ["Se", 0.8481, 0.3481, 0.1192], ["Mo", 0.3451, 0.0103, 0.0599], ["Se", 0.0131, 0.6793, 0.995], ["Se", 0.0106, 0.6772, 0.1231], ["Mo", 0.1781, 0.1766, 0.0601], ["Se", 0.8435, 0.8436, 0.9964], ["Se", 0.8452, 0.8443, 0.1238], ["Mo", 0.3441, 0.5102, 0.061], ["Se", 0.0116, 0.1756, 0.9956], ["Se", 0.0119, 0.1785, 0.1234], ["Mo", 0.5107, 0.8434, 0.0606], ["Se", 0.181, 0.5124, 0.9957], ["Se", 0.1769, 0.5106, 0.124], ["Mo", 0.5118, 0.3443, 0.06], ["Se", 0.1787, 0.0105, 0.9961], ["Se", 0.1777, 0.0091, 0.123], ["Mo", 0.6771, 0.6769, 0.0604], ["Se", 0.3448, 0.3442, 0.9967], ["Se", 0.3448, 0.3429, 0.1242], ["Mo", 0.845, 0.0111, 0.0602], ["Se", 0.5095, 0.6758, 0.9974], ["Se", 0.511, 0.6773, 0.1246], ["Mo", 0.6771, 0.1774, 0.0592], ["Se", 0.3456, 0.8438, 0.9962], ["Se", 0.3434, 0.8433, 0.1239], ["Mo", 0.8452, 0.5143, 0.0583], ["Se", 0.5107, 0.1774, 0.9958], ["Se", 0.5122, 0.1781, 0.1236], ["Mo", 0.0114, 0.8435, 0.0595], ["Se", 0.6762, 0.5115, 0.9955], ["Se", 0.6787, 0.5107, 0.1236], ["Mo", 0.0149, 0.3449, 0.0586], ["Se", 0.6771, 0.0102, 0.9968], ["Se", 0.6784, 0.0124, 0.1238], ["Al", 0.6026, 0.2054, 0.2628], ["O", 0.8006, 0.2376, 0.5402], ["Al", 0.5524, 0.7142, 0.2938], ["O", 0.9821, 0.0127, 0.6695], ["Al", 0.0138, 0.7779, 0.7988], ["Al", 0.2973, 0.4934, 0.7421], ["Al", 0.5139, 0.4348, 0.725], ["O", 0.1282, 0.9073, 0.377], ["O", 0.526, 0.7768, 0.7954], ["Al", 0.3052, 0.1276, 0.6144], ["O", 0.4872, 0.7288, 0.4108], ["Al", 0.9556, 0.8378, 0.3995], ["O", 0.9858, 0.4762, 0.6173], ["O", 0.315, 0.336, 0.2987], ["Al", 0.9125, 0.5836, 0.6337], ["Al", 0.6899, 0.1118, 0.6853], ["Al", 0.5738, 0.8987, 0.8479], ["O", 0.9045, 0.7147, 0.343], ["Al", 0.8308, 0.7485, 0.2869], ["O", 0.2864, 0.0247, 0.3087], ["O", 0.492, 0.7046, 0.6155], ["O", 0.9719, 0.1941, 0.4155], ["Mg", 0.369, 0.8858, 0.2957], ["O", 0.6097, 0.8232, 0.8979], ["O", 0.2043, 0.2084, 0.6099], ["O", 0.4902, 0.1633, 0.3904], ["Al", 0.3145, 0.1846, 0.2809], ["O", 0.3979, 0.8603, 0.8422], ["O", 0.1776, 0.1073, 0.237], ["O", 0.0128, 0.4984, 0.4844], ["O", 0.6986, 0.431, 0.3807], ["O", 0.2243, 0.2026, 0.402], ["Al", 0.5244, 0.8795, 0.3743], ["O", 0.5029, 0.0313, 0.2466], ["O", 0.2162, 0.4629, 0.681], ["O", 0.8578, 0.7069, 0.8285], ["O", 0.3414, 0.8608, 0.6375], ["Al", 0.3044, 0.6155, 0.4062], ["Al", 0.4763, 0.1204, 0.4583], ["O", 0.2347, 0.9913, 0.5688], ["Mg", 0.522, 0.4615, 0.2846], ["O", 0.3891, 0.9086, 0.3735], ["Al", 0.8699, 0.9401, 0.5179], ["Mg", 0.7922, 0.3653, 0.4907], ["O", 0.7329, 0.8482, 0.5694], ["Al", 0.5748, 0.4347, 0.604], ["O", 0.2341, 0.4525, 0.4339], ["O", 0.2748, 0.5821, 0.3391], ["Al", 0.5495, 0.1884, 0.7593], ["Al", 0.7641, 0.7052, 0.585], ["O", 0.3635, 0.394, 0.7562], ["O", 0.1562, 0.8909, 0.8285], ["O", 0.7616, 0.5322, 0.5988], ["O", 0.5968, 0.5734, 0.5593], ["O", 0.5092, 0.8342, 0.3081], ["O", 0.9683, 0.3224, 0.8176], ["O", 0.7548, 0.7266, 0.4298], ["Mg", 0.3993, 0.8336, 0.5073], ["O", 0.5783, 0.2811, 0.4803], ["O", 0.5864, 0.3338, 0.7244], ["Al", 0.8187, 0.9968, 0.3245], ["Al", 0.0472, 0.4869, 0.7841], ["O", 0.7648, 0.2726, 0.2303], ["Al", 0.1174, 0.8588, 0.3118], ["O", 0.0554, 0.7555, 0.6304], ["O", 0.0948, 0.4228, 0.2798], ["O", 0.7024, 0.9786, 0.6554], ["O", 0.3028, 0.0254, 0.4552], ["O", 0.1156, 0.3972, 0.5437], ["Al", 0.0414, 0.8822, 0.671], ["Al", 0.0513, 0.0994, 0.4064], ["O", 0.8818, 0.1503, 0.2952], ["Al", 0.8116, 0.5333, 0.3287], ["O", 0.5257, 0.064, 0.7102], ["O", 0.7052, 0.057, 0.8348], ["O", 0.5582, 0.948, 0.5624], ["O", 0.2143, 0.7265, 0.5458], ["O", 0.7314, 0.5714, 0.2762], ["O", 0.9985, 0.9718, 0.4574], ["O", 0.5467, 0.02, 0.473], ["Al", 0.0293, 0.1243, 0.6169], ["O", 0.6448, 0.5918, 0.7487], ["Al", 0.7709, 0.38, 0.7145], ["Al", 0.3048, 0.3463, 0.4411], ["O", 0.4333, 0.5756, 0.2576], ["O", 0.0, 0.6018, 0.8079], ["Al", 0.8392, 0.6821, 0.4777], ["Al", 0.8269, 0.9792, 0.6988], ["O", 0.4281, 0.114, 0.8035], ["Al", 0.1915, 0.5762, 0.5147], ["O", 0.2441, 0.696, 0.4499], ["Al", 0.466, 0.6101, 0.5571], ["Al", 0.6759, 0.0665, 0.521], ["O", 0.4385, 0.6405, 0.7149], ["Al", 0.5852, 0.6445, 0.406], ["O", 0.2675, 0.2696, 0.503], ["O", 0.7779, 0.0159, 0.4857], ["O", 0.0541, 0.5393, 0.3849], ["O", 0.5743, 0.6137, 0.3406], ["O", 0.8375, 0.7559, 0.6492], ["O", 0.7036, 0.2332, 0.3178], ["O", 0.9383, 0.9712, 0.3612], ["Al", 0.6646, 0.2585, 0.3787], ["Al", 0.1035, 0.5654, 0.3179], ["O", 0.3054, 0.8481, 0.7519], ["Al", 0.804, 0.178, 0.7924], ["Al", 0.3588, 0.7493, 0.7866], ["O", 0.9939, 0.072, 0.554], ["Al", 0.272, 0.4646, 0.2907], ["O", 0.4919, 0.472, 0.4345], ["O", 0.2349, 0.0093, 0.673], ["O", 0.7585, 0.2736, 0.6643], ["O", 0.9848, 0.7257, 0.4427], ["Al", 0.3966, 0.5518, 0.6512], ["O", 0.7401, 0.8362, 0.287], ["Al", 0.614, 0.8706, 0.6041], ["O", 0.4673, 0.2614, 0.6035], ["Al", 0.7986, 0.1049, 0.4267], ["O", 0.7287, 0.2712, 0.7722], ["O", 0.7564, 0.8309, 0.7323], ["Al", 0.8049, 0.6919, 0.7146], ["O", 0.1693, 0.741, 0.2979], ["O", 0.9838, 0.8041, 0.7335], ["O", 0.7753, 0.2489, 0.4257], ["Mg", 0.0336, 0.3823, 0.4261], ["Al", 0.5926, 0.7136, 0.7503], ["O", 0.2281, 0.5688, 0.7846], ["O", 0.9759, 0.4241, 0.7249], ["Al", 0.0424, 0.4033, 0.6672], ["O", 0.002, 0.8608, 0.2637], ["Al", 0.9532, 0.3334, 0.5745], ["Al", 0.3193, 0.948, 0.8134], ["O", 0.8786, 0.7814, 0.5316], ["O", 0.3437, 0.468, 0.5897], ["Al", 0.0702, 0.6373, 0.439], ["O", 0.8396, 0.5517, 0.6983], ["O", 0.9854, 0.2517, 0.6288], ["O", 0.7572, 0.5133, 0.4824], ["Al", 0.3108, 0.0118, 0.3844], ["O", 0.7038, 0.9887, 0.3771], ["Al", 0.8882, 0.3051, 0.285], ["O", 0.3781, 0.6444, 0.5126], ["O", 0.4942, 0.2719, 0.267], ["O", 0.9159, 0.4747, 0.3036], ["O", 0.8155, 0.1091, 0.7327], ["Al", 0.2135, 0.8319, 0.5941], ["Mg", 0.1812, 0.0524, 0.5022], ["Al", 0.2238, 0.3248, 0.5584], ["Al", 0.3498, 0.9431, 0.6928], ["O", 0.5112, 0.4842, 0.6601], ["Al", 0.6155, 0.4237, 0.4439], ["H", 0.0485, 0.9518, 0.2465], ["H", 0.7899, 0.304, 0.1952], ["H", 0.5608, 0.9974, 0.2357], ["H", 0.146, 0.1657, 0.2246], ["H", 0.9193, 0.5677, 0.829], ["H", 0.8206, 0.7526, 0.8472], ["H", 0.9936, 0.3115, 0.8519], ["H", 0.6916, 0.8786, 0.9163]]}, "structure_after_r2scan": {"lattice_angstrom": [[11.46, 0.0, 0.0], [-5.73, 9.924, 0.0], [0.0, 0.0, 25.947]], "sites_fractional": [["Mo", 0.2454, 0.6972, 0.0644], ["Se", 0.9134, 0.3653, 0.9998], ["Se", 0.916, 0.3673, 0.1262], ["Mo", 0.4117, 0.0298, 0.0641], ["Se", 0.08, 0.6995, 0.0], ["Se", 0.0789, 0.6978, 0.1286], ["Mo", 0.2463, 0.1971, 0.065], ["Se", 0.9117, 0.8644, 0.0012], ["Se", 0.9133, 0.8654, 0.1292], ["Mo", 0.4126, 0.531, 0.0656], ["Se", 0.0798, 0.1968, 0.0006], ["Se", 0.0801, 0.1993, 0.1285], ["Mo", 0.5791, 0.8637, 0.065], ["Se", 0.2481, 0.532, 0.0003], ["Se", 0.2454, 0.5311, 0.129], ["Mo", 0.5792, 0.3651, 0.0644], ["Se", 0.2456, 0.031, 0.0003], ["Se", 0.247, 0.0304, 0.1288], ["Mo", 0.7459, 0.6976, 0.0656], ["Se", 0.4121, 0.3648, 0.001], ["Se", 0.4128, 0.364, 0.1294], ["Mo", 0.9126, 0.0318, 0.0651], ["Se", 0.5792, 0.696, 0.0019], ["Se", 0.5793, 0.6979, 0.1298], ["Mo", 0.7456, 0.1981, 0.064], ["Se", 0.4131, 0.8634, 0.0004], ["Se", 0.4112, 0.8632, 0.1285], ["Mo", 0.9129, 0.533, 0.0637], ["Se", 0.5785, 0.1979, 0.0001], ["Se", 0.5773, 0.1971, 0.1274], ["Mo", 0.0798, 0.8651, 0.0647], ["Se", 0.7452, 0.5325, 0.0003], ["Se", 0.7465, 0.5304, 0.1289], ["Mo", 0.0814, 0.3653, 0.0637], ["Se", 0.746, 0.0308, 0.0012], ["Se", 0.7455, 0.0324, 0.129], ["Al", 0.5909, 0.2021, 0.2606], ["O", 0.7865, 0.2334, 0.5389], ["Al", 0.5388, 0.7085, 0.2919], ["O", 0.9676, 0.0091, 0.6691], ["Al", 0.9963, 0.7727, 0.7977], ["Al", 0.2815, 0.4888, 0.7413], ["Al", 0.4983, 0.4303, 0.7238], ["O", 0.1139, 0.9005, 0.375], ["O", 0.5098, 0.7706, 0.7965], ["Al", 0.29, 0.1236, 0.613], ["O", 0.4718, 0.7233, 0.4091], ["Al", 0.9415, 0.8321, 0.3977], ["O", 0.9708, 0.4723, 0.6161], ["O", 0.301, 0.3302, 0.2968], ["Al", 0.897, 0.5792, 0.6326], ["Al", 0.6748, 0.1073, 0.684], ["Al", 0.5533, 0.8953, 0.8479], ["O", 0.8872, 0.7073, 0.3421], ["Al", 0.8168, 0.7422, 0.2856], ["O", 0.273, 0.0183, 0.3066], ["O", 0.4768, 0.7007, 0.615], ["O", 0.9561, 0.1882, 0.4142], ["Mg", 0.3556, 0.88, 0.2937], ["O", 0.5825, 0.8281, 0.9022], ["O", 0.1887, 0.2039, 0.6084], ["O", 0.4747, 0.1554, 0.3885], ["Al", 0.3001, 0.1783, 0.2791], ["O", 0.3785, 0.8553, 0.8406], ["O", 0.1586, 0.1011, 0.2368], ["O", 0.9976, 0.4937, 0.4833], ["O", 0.6822, 0.424, 0.379], ["O", 0.2092, 0.1981, 0.4008], ["Al", 0.5104, 0.8733, 0.3722], ["O", 0.4928, 0.0274, 0.2455], ["O", 0.2019, 0.4594, 0.6799], ["O", 0.8417, 0.7055, 0.8279], ["O", 0.3225, 0.8528, 0.6367], ["Al", 0.2886, 0.6107, 0.4047], ["Al", 0.4613, 0.1148, 0.4566], ["O", 0.219, 0.9867, 0.5678], ["Mg", 0.5073, 0.455, 0.283], ["O", 0.374, 0.9004, 0.3715], ["Al", 0.8534, 0.935, 0.5169], ["Mg", 0.7773, 0.3611, 0.4894], ["O", 0.7139, 0.8415, 0.5672], ["Al", 0.5596, 0.4305, 0.6027], ["O", 0.2198, 0.4482, 0.4327], ["O", 0.2606, 0.5763, 0.3376], ["Al", 0.5333, 0.1836, 0.7579], ["Al", 0.7477, 0.7007, 0.5839], ["O", 0.3484, 0.39, 0.755], ["O", 0.1385, 0.8876, 0.827], ["O", 0.7462, 0.528, 0.5979], ["O", 0.5809, 0.5687, 0.5583], ["O", 0.4967, 0.8294, 0.306], ["O", 0.9509, 0.3193, 0.8167], ["O", 0.7393, 0.7217, 0.4288], ["Mg", 0.3829, 0.8299, 0.5059], ["O", 0.5627, 0.2758, 0.4783], ["O", 0.5701, 0.3288, 0.7231], ["Al", 0.8047, 0.9914, 0.3228], ["Al", 0.0311, 0.4831, 0.783], ["O", 0.755, 0.2726, 0.2287], ["Al", 0.1049, 0.8533, 0.3098], ["O", 0.0382, 0.752, 0.6295], ["O", 0.0808, 0.417, 0.278], ["O", 0.6884, 0.9746, 0.6544], ["O", 0.288, 0.018, 0.4537], ["O", 0.1012, 0.3934, 0.5427], ["Al", 0.026, 0.8788, 0.6704], ["Al", 0.0364, 0.0945, 0.4052], ["O", 0.8677, 0.145, 0.2933], ["Al", 0.7961, 0.5265, 0.3272], ["O", 0.5099, 0.0584, 0.7091], ["O", 0.6865, 0.0519, 0.8335], ["O", 0.543, 0.9461, 0.5622], ["O", 0.1964, 0.7217, 0.5447], ["O", 0.7169, 0.5653, 0.2746], ["O", 0.984, 0.9672, 0.4561], ["O", 0.5318, 0.0151, 0.4718], ["Al", 0.0139, 0.1201, 0.6161], ["O", 0.6289, 0.5874, 0.7475], ["Al", 0.7547, 0.3757, 0.7131], ["Al", 0.2899, 0.3417, 0.4399], ["O", 0.419, 0.5703, 0.2557], ["O", 0.9829, 0.5975, 0.8065], ["Al", 0.8243, 0.6778, 0.4766], ["Al", 0.8119, 0.9754, 0.6981], ["O", 0.4113, 0.1091, 0.802], ["Al", 0.1764, 0.5724, 0.5139], ["O", 0.2284, 0.6907, 0.4486], ["Al", 0.4514, 0.6072, 0.5562], ["Al", 0.6602, 0.0622, 0.5201], ["O", 0.4233, 0.6371, 0.7149], ["Al", 0.5698, 0.6394, 0.4047], ["O", 0.2525, 0.2649, 0.5019], ["O", 0.762, 0.0111, 0.4845], ["O", 0.0414, 0.5342, 0.3837], ["O", 0.5588, 0.6083, 0.3393], ["O", 0.8184, 0.7517, 0.6481], ["O", 0.69, 0.2287, 0.316], ["O", 0.9239, 0.9659, 0.3598], ["Al", 0.6491, 0.2518, 0.3769], ["Al", 0.0893, 0.5594, 0.3164], ["O", 0.289, 0.8428, 0.7505], ["Al", 0.7873, 0.1737, 0.7916], ["Al", 0.3435, 0.7449, 0.7853], ["O", 0.9751, 0.0659, 0.5537], ["Al", 0.2585, 0.4596, 0.2893], ["O", 0.4768, 0.4669, 0.433], ["O", 0.2201, 0.0057, 0.6721], ["O", 0.7425, 0.2689, 0.6633], ["O", 0.97, 0.721, 0.4416], ["Al", 0.3814, 0.5477, 0.6503], ["O", 0.7267, 0.8305, 0.2854], ["Al", 0.5982, 0.8666, 0.6031], ["O", 0.4523, 0.2569, 0.6021], ["Al", 0.7829, 0.0989, 0.4253], ["O", 0.7126, 0.2669, 0.7709], ["O", 0.7406, 0.8275, 0.732], ["Al", 0.7882, 0.6876, 0.7131], ["O", 0.1551, 0.7344, 0.2959], ["O", 0.9669, 0.7991, 0.7324], ["O", 0.7594, 0.2428, 0.4241], ["Mg", 0.0188, 0.3765, 0.4253], ["Al", 0.5776, 0.7098, 0.7505], ["O", 0.212, 0.5649, 0.7836], ["O", 0.9616, 0.4206, 0.7237], ["Al", 0.0282, 0.4005, 0.666], ["O", 0.9878, 0.8531, 0.2625], ["Al", 0.9387, 0.3296, 0.5732], ["Al", 0.3012, 0.9431, 0.8118], ["O", 0.8635, 0.7772, 0.5306], ["O", 0.329, 0.4643, 0.5887], ["Al", 0.0546, 0.6319, 0.4375], ["O", 0.8239, 0.5473, 0.6971], ["O", 0.9714, 0.2488, 0.6279], ["O", 0.7421, 0.5089, 0.4809], ["Al", 0.2964, 0.0034, 0.3827], ["O", 0.6896, 0.9832, 0.3753], ["Al", 0.8758, 0.3009, 0.2835], ["O", 0.3626, 0.6416, 0.5122], ["O", 0.4793, 0.2651, 0.2643], ["O", 0.9024, 0.4698, 0.3025], ["O", 0.8002, 0.1054, 0.732], ["Al", 0.1963, 0.8268, 0.593], ["Mg", 0.1666, 0.0461, 0.5004], ["Al", 0.2098, 0.3214, 0.5571], ["Al", 0.3339, 0.9381, 0.6913], ["O", 0.4957, 0.4799, 0.659], ["Al", 0.6007, 0.4191, 0.4425], ["H", 0.0333, 0.9441, 0.2453], ["H", 0.7845, 0.3112, 0.195], ["H", 0.551, 0.992, 0.2368], ["H", 0.1205, 0.1579, 0.2301], ["H", 0.9031, 0.5621, 0.8282], ["H", 0.8102, 0.7517, 0.8494], ["H", 0.9792, 0.3084, 0.8505], ["H", 0.6648, 0.8885, 0.9196]]}, "definitions": "The barrier for holes is the channel's valence edge less the insulator's, and that for electrons is the insulator's conduction edge less the channel's. By our own rule, the glass's valence edge passes over one filled level for every 20 anions, which in oxides usually puts it 0.2 to 0.7 eV under the highest, and with nitrogen can put it further. Its conduction edge passes over up to as many empty levels that are spread over fewer than ten atoms.", "run_times": ["r²SCAN and HSE06 on the channel in our DFT code, 2 runs (3 to 12 atoms): 10 to 58 s each on 16 vCPUs (AMD EPYC).", "melt, quench and vibrations of the glass with PET-MAD, 6 runs (125 atoms): 3,907 to 4,171 s each on 4 vCPUs (AMD EPYC).", "r²SCAN relaxation of the glass in our DFT code, 6 runs (125 atoms): 93 to 195 s each on 16 vCPUs (AMD EPYC).", "levels of the glass in our DFT code, once with HSE06 and twice with dielectric-dependent PBE0, 6 runs (125 atoms): 194 to 330 s each on 16 vCPUs (AMD EPYC).", "melt and quench of the film with PET-MAD, 16 runs (159 atoms): 2,422 to 4,992 s each on 4 vCPUs (AMD EPYC).", "relaxation of the sheet on the film with PET-MAD and D3, 16 runs (195 atoms): 284 to 959 s each on 4 vCPUs (AMD EPYC, Intel Xeon).", "r²SCAN+rVV10 relaxation of the stack in our DFT code, 16 runs (195 atoms): 62 to 202 s each on 16 vCPUs (AMD EPYC, Intel Xeon)."]}